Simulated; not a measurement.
{"formula": "Sr2Pd3As5", "space_group": "Ibam", "property": "orbital make-up of the electronic states", "method": {"name": "r²SCAN, with Löwdin's projections of the states", "program": "our DFT code", "known_error": "In our tests on 61 crystals, our DFT code and VASP agreed within 0.05 eV on a centre and 1 point on a share nine times in ten, but another choice of orbitals often changes a share by 10 to 60% of itself, and typically moves a centre by 0.1 eV, or by 0.3 for an early metal's d and 0.7 for a metal's p."}, "notes": ["Our DFT code projects the states on free atoms' orbitals, made orthogonal by Löwdin's method, and our own script averages over energy, so counts and shares are approximate.", "A shell's centre is the mean energy of the middle 80% of its filled states, over all its element's atoms, and its marks are the means around their 10% and 90% points. Its count includes its share of the bonds, so a formally empty shell has one too.", "Energies are from the Fermi level, and states are counted down to −12 eV, or −17 for As 4s and As 4p. A shell may have gaps between its marks, so its centre is a mean and needn't be a level. Weight in a distant band can pull a mark far out, and the centre too.", "Densities of states are of both spins, and are converged to about 5%, except beside narrow peaks and in dips. Those at the Fermi level are averaged over about 0.1 eV, so beside a steep edge they take in its tail.", "The rest of the states lies in shells that aren't named, such as most elements' outer s, or in no orbital, as between the atoms. Most metals' empty p shells aren't projected on, so their neighbours' counts and shares take in part of that weight.", "The empty d shell of Sr is projected on for the shares, and not for the counts.", "The d shell of Sr is wide enough to take in part of the neighbours' states, so its weight at the Fermi level can be too high."], "structure": {"cell": {"a": 10.287, "b": 12.083, "c": 6.634}, "sites": [["Sr", "8j", 0.2321, 0.3739, 0], ["Pd", "4a", 0, 0, 0.25], ["Pd", "8j", 0.1036, 0.6403, 0], ["As", "4b", 0.5, 0, 0.25], ["As", "8g", 0, 0.2221, 0.25], ["As", "8j", 0.1517, 0.1097, 0]], "relaxed_in": "r²SCAN", "starting_structure": "a calculated one from the Alexandria database"}, "values": {"filled_shells": {"Pd 4d": {"electrons_per_atom": 9.3, "centre_eV": -3.45, "lower_mark_eV": -5.1, "upper_mark_eV": -1.7}, "As 4s": {"electrons_per_atom": 1.7, "centre_eV": -11.15, "lower_mark_eV": -13.4, "upper_mark_eV": -4.7}, "As 4p": {"electrons_per_atom": 3.7, "centre_eV": -3.67, "lower_mark_eV": -6.5, "upper_mark_eV": -0.8}}, "states_at_the_fermi_level_per_eV_per_atom": 0.43, "mean_states_per_eV_per_atom_in_ranges_from_the_fermi_level": {"−1.5 to 0 eV": 0.46, "−0.3 to 0 eV": 0.46, "0 to 0.3 eV": 0.39, "0 to 1.5 eV": 0.35}, "shares_at_the_fermi_level_percent": {"As 4p": 53, "Pd 4d": 26, "Sr 4d": 9, "As 4s": 7, "the rest": 5}, "states_at_the_fermi_level_per_eV_per_atom_of_its_element": {"Sr 4d": 0.19, "Pd 4d": 0.37, "As 4s": 0.062, "As 4p": 0.46}}, "ground_state": {"method": "r²SCAN", "program": "our DFT code", "energy_above_hull_meV_per_atom": 81, "magnetic_order": "none"}, "notes_on_the_results": {"notes": ["Within 1.5 eV of the Fermi level the density of states, per eV and atom and averaged over about 0.1 eV, is highest (0.61) at −1.30 eV. Within 1.5 eV of the Fermi level it is lowest (0.23) at +0.65 eV."]}, "run_times": {"this_property": ["Our DFT code, r²SCAN single point with density of states, 2 runs (20 atoms, 6×6×6 k-mesh, 12×12×12 k-mesh for the density of states): 3.0 to 9.8 min each on 16 vCPUs (Intel Xeon).", "Of these, the runs added for the analysis of the shells (methods run: r²SCAN) used 47 vCPU-minutes.", "Of these, the runs added for the analysis of the Fermi level (methods run: r²SCAN) used 2.6 vCPU-hours.", "A calculation may also rest on runs that weren't added for it."]}}